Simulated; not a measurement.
{"formula": "RbMgScF6", "space_group": "Imma", "property": "band gap", "method": {"name": "HSE06, without phonons or spin–orbit coupling, but for the values that name the coupling", "program": "dft"}, "notes": ["Coordinates of k are in the reciprocal axes of the conventional cell."], "values": {"band_gap_eV": 8.3, "gap_type": "indirect", "valence_top_at": "zone-boundary point k = (0, 0, 1)", "conduction_bottom_at": "Γ", "least_direct_gap_eV": 8.45, "least_direct_gap_at": "Γ", "band_gap_with_spin_orbit_eV": 8.3}, "structure": {"cell": {"a": 7.288, "b": 7.575, "c": 10.54}, "sites": [["Rb", "4e", 0, 0.25, 0.5766], ["Mg", "4c", 0.25, 0.25, 0.25], ["Sc", "4a", 0, 0, 0], ["F", "4e", 0, 0.25, 0.3085], ["F", "4e", 0, 0.25, 0.9272], ["F", "16j", 0.2012, 0.0633, 0.1203]], "relaxed_in": "r²SCAN", "starting_structure": "a calculated one from the Alexandria database"}, "ground_state": {"method": "r²SCAN", "program": "dft", "energy_above_hull_meV_per_atom": 21, "band_gap_eV": 6.89, "magnetic_order": "none"}, "notes_on_the_results": {"notes": ["Spin–orbit coupling doesn't change the gap in r²SCAN on this structure, and so is taken not to change HSE06's."], "on_the_method": {"known_error": "In our tests on 19 halides to which it gave over 6 eV, HSE06 was 2 eV narrower than the measured gap on average."}}, "run_times": {"this_property": ["HSE06 single point with band energies (18 atoms, 3×3×3 k-mesh, bands at 6 k-points): 25 s on 16 vCPUs (Intel Xeon).", "r²SCAN+SOC single point with band energies (18 atoms, 45 k-points, with a search for the band edges over many further k-points): 23 s on 16 vCPUs (Intel Xeon).", "Together these used 13 vCPU-minutes.", "Of these, the runs added for a study of the band edges with spin–orbit coupling (methods run: r²SCAN+SOC) used 6.1 vCPU-minutes.", "A calculation may also rest on runs that weren't added for it."]}}